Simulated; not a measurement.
{"formula": "KNaMgH4", "space_group": "Cmcm", "property": "electric field gradients and quadrupole couplings", "method": {"name": "r²SCAN", "program": "dft", "known_error": "In our tests on 74 crystals, 83 quadrupole couplings of various elements lay typically 10% from the measured ones, and within 25% four times in five, though small ones can be far off."}, "notes": ["The gradients are for atoms at rest. Vzz is the tensor's principal value of largest size. A coupling is the size of eQVzz/h, for the isotope's tabulated quadrupole moment Q (Stone, IAEA, INDC(NDS)-0833, 2021). A site's number counts its element's sites in the structure's order.", "Our tests had no ²H.", "The remaining notes are on the crystal's structure and ground state.", "The gap in r²SCAN is typically 20 to 30% too narrow, by our tests."], "values": {"sites": {"K": {"Vzz_1e21_V_per_m2": -0.44, "asymmetry": 0.62, "isotope": "39K", "quadrupole_coupling_size_MHz": 0.648, "highest_NQR_line_MHz": 0.344}, "Na": {"Vzz_1e21_V_per_m2": -0.22, "asymmetry": 0.08, "Vzz_axis": "along b (towards a neighbouring H)", "isotope": "23Na", "quadrupole_coupling_size_MHz": 0.551, "highest_NQR_line_MHz": 0.276}, "Mg": {"Vzz_1e21_V_per_m2": -0.21, "asymmetry": 0.12, "isotope": "25Mg", "quadrupole_coupling_size_MHz": 1.01, "highest_NQR_line_MHz": 0.301}, "H1": {"Vzz_1e21_V_per_m2": 0.22, "asymmetry": 0.34, "isotope": "2H", "quadrupole_coupling_size_MHz": 0.015, "highest_NQR_line_MHz": 0.013}, "H2": {"Vzz_1e21_V_per_m2": 0.35, "asymmetry": 0.21, "isotope": "2H", "quadrupole_coupling_size_MHz": 0.024, "highest_NQR_line_MHz": 0.019}, "H3": {"Vzz_1e21_V_per_m2": 0.61, "asymmetry": 0.09, "isotope": "2H", "quadrupole_coupling_size_MHz": 0.042, "highest_NQR_line_MHz": 0.033}}}, "structure": {"cell": {"a": 5.505, "b": 12.871, "c": 5.51}, "sites": [["K", "4c", 0, 0.1004, 0.25], ["Na", "4c", 0, 0.3911, 0.25], ["Mg", "4c", 0, 0.749, 0.25], ["H", "4c", 0, 0.5894, 0.25], ["H", "4c", 0, 0.9001, 0.25], ["H", "8d", 0.25, 0.25, 0]], "relaxed_in": "r²SCAN", "starting_structure": "a calculated one from the Alexandria database"}, "ground_state": {"method": "r²SCAN", "program": "dft", "energy_above_hull_meV_per_atom": 37, "magnetic_order": "none"}, "run_times": {"this_property": ["r²SCAN single point with electric field gradients (14 atoms, 200 k-points): 8 s on 4 vCPUs (Intel Xeon)."]}}